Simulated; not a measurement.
{"formula": "GdSnO", "space_group": "P4/nmm", "property": "band gap", "method": {"name": "HSE06, without phonons or spin–orbit coupling", "program": "dft", "known_error": "In our tests HSE06 left no gap in two magnets that are measured to have one of about 1 eV or more."}, "notes": ["The calculation keeps the crystal's symmetry, so it could miss a gap that needs orbitals or charges to order, or atoms to pair.", "The remaining notes are on the crystal's structure and ground state.", "Without a U, r²SCAN can turn an insulating oxide or halide with moments into a metal.", "r²SCAN can choose the wrong magnetic order in a metal."], "values": {"band_gap_eV": 0.0}, "structure": {"origin_choice": 2, "cell": {"a": 3.979, "c": 7.918}, "sites": [["Gd", "2c", 0.25, 0.25, 0.1391], ["Sn", "2c", 0.25, 0.25, 0.5768], ["O", "2a", 0.75, 0.25, 0]], "relaxed_in": "r²SCAN", "starting_structure": "a guess, made by putting other elements into another crystal's structure, and relaxing or resizing it with learned potentials"}, "ground_state": {"method": "r²SCAN", "program": "dft", "energy_above_hull_meV_per_atom": 0, "band_gap_eV": 0.0, "band_gap_with_spin_orbit_eV": 0.0, "magnetic_order": "antiferromagnetic"}, "run_times": {"this_property": ["HSE06 single point with band energies, 2 runs (6 atoms, 128 k-points, bands at 4 k-points, spin-polarised): 2.1 to 2.4 min each on 16 vCPUs (AMD EPYC).", "PBEsol+U single point, 2 runs (6 atoms, 18 k-points, spin-polarised): 4 to 5 s each on 4 vCPUs (AMD EPYC).", "PBEsol+U search for the lowest filling of the orbitals (6 atoms, 18 k-points, spin-polarised, light settings): 3 s on 4 vCPUs (AMD EPYC).", "Together these used 73 vCPU-minutes."]}}